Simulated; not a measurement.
{"material": "ZrO2 with Ce on 12.5% of the cation sites, stress-free", "wanted": "its permittivity, stiffness and piezoelectric constants", "series": ["Fluorite oxides with 4 Ce on cation sites, in a cell of 32 formula units, stress-free: the host changes", "ZrO2 with 4 X on cation sites, in a cell of 32 formula units, stress-free: the element X changes", "ZrO2 with n Ce on cation sites, in a cell of 32 formula units, stress-free: the number n changes", "ZrO2 with 4 Ce on cation sites, in a cell of 32 formula units, stress-free: the dopants' arrangement changes"], "method": "Plane-wave PAW DFT in our DFT code, at 0 K, in a neutral periodic cell of 32 formula units, Zr28Ce4O64, with a smooth cutoff centred at 570 eV (510 in HSE06). Structures were searched with the learned potential PET-MAD, and relaxed on the forces of r²SCAN+rVV10. The cations are in one fixed quasi-random arrangement. The search for the tetragonal phase leans against forms in which Hf and Zr lose their eighth bond, so such a form can lie lower. The cell's edges are relaxed and its angles held, but for the monoclinic one. Values in r²SCAN, PBEsol, LDA and HSE06 are each relaxed again in that functional, on its own lattice. Gaps are between the last filled and the first empty level on four k-points that include Γ, after a search for lower electronic states. Optical permittivities and Born charges are by perturbation theory, on k-points that our DFT code refines. The ions' harmonic response, the stiffness and the Berry phases are by finite differences on the k-point (¼, ¼, ¼), and in HSE06 on those four points.", "definitions": "Permittivities are relative and at fixed strain, stiffnesses are at fixed field, and piezoelectric constants are the proper ones. All are those of one domain, with no part from moving walls, hopping defects or a change of phase. Axes 1, 2 and 3 are x, y and z, which lie along or near each cell's a, b and c. In the polar phase a is the long axis, and c points along the polarisation as counted from the fluorite structure. The tetragonal phase has a cell like the fluorite's, and its fourfold axis is that of its largest shift, which is usually a. d33f is along c, with the plane across it clamped. A mean is a third of the trace. The effective polar frequency is that at which one vibration with all the Born charges' strength would give the ions' part of the permittivity. The shifts are means along axis 3, for a field or a strain along it, and linearity is tested only there. Coordinations are Hoppe's effective ones.", "known_errors": ["Mean errors of r²SCAN+rVV10 against measurements at room temperature, with marks that were set beforehand: monoclinic and polar fluorites' static permittivity, 17% on 4 values (mark 25%); bulk yttria-stabilised zirconia's static permittivity, 21% on 4 values (mark 20%) and 44% on 1 change with doping, which misses; doped tetragonal and cubic films' static permittivity, 41% on 6 values (mark 25%), which misses; yttria-stabilised zirconia's optical permittivity, 9% on 1 value (mark 10%).", "For HfO2 and its alloys alone, the sizes were off by these amounts: static permittivity −31 to +145% (8 values).", "For ZrO2 and its alloys alone, the sizes were off by these amounts: static permittivity −11 to +27% (6 values); optical permittivity +9% (1 value).", "Laboratories differ by up to about half on these permittivities. Stiffnesses, piezoelectric constants, strained films and uncompensated vacancies weren't checked against measurements.", "Against denser k-meshes, in one or two doped cells, the semilocal permittivities, stiffnesses and e33 moved by 0.2% at most, and the shears' e by under 2%, but the one k-point splits tetragonal HfO2's two equal principal values by up to 6%.", "In 16 polar cells VASP, along our DFT code's patterns of shifts, differed on average by 2.9% in the ions' part of ε33, 3.7% in e33 and 0.6% in C33.", "In 3 doped hafnias, the standard deviation between two or three quasi-random arrangements was 0 to 2% in the monoclinic phase's mean static permittivity, 1 to 5% in the polar one's, 18 to 39% in the tetragonal one's and 7 to 43% in e33.", "In 5 doped zirconias, the standard deviation between two or three quasi-random arrangements was 0 to 1% in the monoclinic phase's mean static permittivity, 1 to 10% in the polar one's, 2 to 7% in the tetragonal one's and 3 to 32% in e33."], "phases": {"polar orthorhombic (Pca2₁)": {"mean_static_permittivity": {"r²SCAN+rVV10": 27.9, "r²SCAN": 28.8, "PBEsol": 29.5, "LDA": 27.8, "HSE06": 27.7}, "static_permittivity_11_22_33": {"r²SCAN+rVV10": [23.3, 28.9, 31.6], "r²SCAN": [23.9, 30.1, 32.4], "PBEsol": [24.8, 31.0, 32.7], "LDA": [23.3, 28.8, 31.3], "HSE06": [22.7, 28.9, 31.5]}, "mean_optical_permittivity": {"r²SCAN+rVV10": 5.3, "r²SCAN": 5.29, "PBEsol": 5.83, "LDA": 5.8, "HSE06": 4.8}, "e33_C_per_m2": {"r²SCAN+rVV10": -1.84, "r²SCAN": -1.59, "PBEsol": -1.67, "LDA": -1.9, "HSE06": -1.49}, "e31_C_per_m2": {"r²SCAN+rVV10": -1.48, "r²SCAN": -1.77, "PBEsol": -1.27, "LDA": -0.81, "HSE06": -1.9}, "e32_C_per_m2": {"r²SCAN+rVV10": -1.81, "r²SCAN": -1.78, "PBEsol": -1.63, "LDA": -1.53, "HSE06": -1.74}, "e15_C_per_m2": {"r²SCAN+rVV10": -0.17, "r²SCAN": -0.23, "PBEsol": -0.15, "LDA": -0.06, "HSE06": -0.27}, "e24_C_per_m2": {"r²SCAN+rVV10": 0.73, "r²SCAN": 0.73, "PBEsol": 0.78, "LDA": 0.8, "HSE06": 0.65}, "d33_pm_per_V": {"r²SCAN+rVV10": -3.4, "r²SCAN": -2.3, "PBEsol": -3.2, "LDA": -4.3, "HSE06": -1.9}, "d31_pm_per_V": {"r²SCAN+rVV10": -1.9, "r²SCAN": -3.5, "PBEsol": -1.4, "LDA": 0.6, "HSE06": -4.3}, "d32_pm_per_V": {"r²SCAN+rVV10": -2.9, "r²SCAN": -2.7, "PBEsol": -2.7, "LDA": -2.6, "HSE06": -2.3}, "d15_pm_per_V": {"r²SCAN+rVV10": -2.2, "r²SCAN": -3.1, "PBEsol": -2.1, "LDA": -0.7, "HSE06": -3.8}, "d24_pm_per_V": {"r²SCAN+rVV10": 9.1, "r²SCAN": 9.2, "PBEsol": 10.4, "LDA": 10.1, "HSE06": 7.8}, "d33f_pm_per_V": {"r²SCAN+rVV10": -5.04, "r²SCAN": -4.3, "PBEsol": -4.67, "LDA": -5.08, "HSE06": -3.84}, "C11_C22_C33_GPa": {"r²SCAN+rVV10": [349, 376, 367], "r²SCAN": [326, 375, 371], "PBEsol": [339, 366, 360], "LDA": [374, 387, 375], "HSE06": [322, 394, 391]}, "C23_C13_C12_GPa": {"r²SCAN+rVV10": [132, 116, 143], "r²SCAN": [132, 107, 132], "PBEsol": [133, 118, 142], "LDA": [143, 138, 161], "HSE06": [136, 102, 130]}, "C44_C55_C66_GPa": {"r²SCAN+rVV10": [81, 78, 111], "r²SCAN": [79, 72, 105], "PBEsol": [76, 73, 105], "LDA": [80, 81, 114], "HSE06": [83, 70, 106]}, "Hill_bulk_and_shear_moduli_GPa": {"r²SCAN+rVV10": [208, 99], "r²SCAN": [201, 96], "PBEsol": [205, 94], "LDA": [224, 100], "HSE06": [203, 98]}, "gap_eV": {"r²SCAN+rVV10": 2.3, "r²SCAN": 2.27, "PBEsol": 2.02, "LDA": 2.08, "HSE06": 4.0}, "lattice_constants_A": {"r²SCAN+rVV10": [5.307, 5.112, 5.141], "r²SCAN": [5.323, 5.123, 5.155], "PBEsol": [5.29, 5.102, 5.129], "LDA": [5.243, 5.068, 5.092], "HSE06": [5.306, 5.106, 5.136]}, "what_explains_them_in_r²SCAN+rVV10": {"volume_per_cation_site_A3": 34.87, "density_g_per_cm3": 6.159, "by_element": {"Ce": {"coordination": 6.8, "bond_A": 2.272, "bader_charge_e": 2.41, "mean_born_charge_e": 5.57, "shift_against_O_pm_per_MV_per_cm": 1.43, "shift_against_O_pm_per_percent_of_strain": -1.92}, "Zr": {"coordination": 6.7, "bond_A": 2.15, "bader_charge_e": 2.69, "mean_born_charge_e": 5.43, "shift_against_O_pm_per_MV_per_cm": 1.07, "shift_against_O_pm_per_percent_of_strain": -1.23}, "O": {"coordination": 3.4, "bond_A": 2.16, "bader_charge_e": -1.33, "mean_born_charge_e": -2.73}}, "largest_shear_stress_that_the_held_shape_leaves_GPa": 0.5, "anions'_mean_polar_shift_A": 0.265, "effective_polar_frequency_per_cm": 287, "ions'_part_of_the_permittivity_33": {"linear": 26.3, "between fields of ±1 MV/cm": 26.4}, "with_the_ions_clamped": {"e33_C_per_m2": 0.65, "C33_GPa": 412}, "ions'_part_of_e33_C_per_m2": {"linear": -2.49, "between strains of ±0.5%": -2.48}}}, "tetragonal (P4₂/nmc)": {"mean_static_permittivity": {"r²SCAN+rVV10": 46.2, "r²SCAN": 54.7, "PBEsol": 47.7, "LDA": 37.5, "HSE06": 51.1}, "static_permittivity's_principal_values": {"r²SCAN+rVV10": [20.8, 57.0, 60.7], "r²SCAN": [20.5, 69.3, 74.2], "PBEsol": [22.8, 57.6, 62.8], "LDA": [24.2, 41.4, 46.7], "HSE06": [20.4, 64.6, 68.3]}, "mean_optical_permittivity": {"r²SCAN+rVV10": 5.36, "r²SCAN": 5.33, "PBEsol": 5.91, "LDA": 5.92, "HSE06": 4.86}, "Hill_bulk_and_shear_moduli_GPa": {"r²SCAN+rVV10": [187, 74]}, "gap_eV": {"r²SCAN+rVV10": 2.62, "r²SCAN": 2.56, "PBEsol": 2.33, "LDA": 2.41, "HSE06": 4.24}, "lattice_constants_A": {"r²SCAN+rVV10": [5.231, 5.125, 5.127], "r²SCAN": [5.26, 5.137, 5.139], "PBEsol": [5.201, 5.111, 5.115], "LDA": [5.131, 5.073, 5.079], "HSE06": [5.234, 5.116, 5.118]}, "share_of_Hf_and_Zr_with_eight_bonds_of_those_that_vacancies_allow": {"r²SCAN+rVV10": 1.0, "r²SCAN": 1.0, "PBEsol": 1.0, "LDA": 1.0, "HSE06": 1.0}, "what_explains_them_in_r²SCAN+rVV10": {"volume_per_cation_site_A3": 34.37, "density_g_per_cm3": 6.249, "by_element": {"Ce": {"coordination": 7.5, "bond_A": 2.295, "bader_charge_e": 2.41, "mean_born_charge_e": 5.44, "shift_against_O_pm_per_MV_per_cm": 1.33}, "Zr": {"coordination": 6.7, "bond_A": 2.162, "bader_charge_e": 2.7, "mean_born_charge_e": 5.51, "shift_against_O_pm_per_MV_per_cm": 2.17}, "O": {"coordination": 3.4, "bond_A": 2.177, "bader_charge_e": -1.33, "mean_born_charge_e": -2.75}}, "anions'_mean_tetragonal_shift_along_a_b_c_A": [0.24, 0.0, 0.04], "effective_polar_frequency_per_cm": 215, "ions'_part_of_the_permittivity_33": {"linear": 51.9, "between fields of ±1 MV/cm": 51.9}}}, "monoclinic (P2₁/c)": {"mean_static_permittivity": {"r²SCAN+rVV10": 21.5, "r²SCAN": 21.8, "PBEsol": 22.3, "LDA": 21.0, "HSE06": 20.8}, "static_permittivity's_principal_values": {"r²SCAN+rVV10": [18.7, 21.7, 24.0], "r²SCAN": [18.8, 22.3, 24.3], "PBEsol": [19.0, 22.8, 25.0], "LDA": [17.8, 21.6, 23.7], "HSE06": [18.1, 21.3, 23.1]}, "mean_optical_permittivity": {"r²SCAN+rVV10": 5.08, "r²SCAN": 5.06, "PBEsol": 5.56, "LDA": 5.56, "HSE06": 4.61}, "Hill_bulk_and_shear_moduli_GPa": {"r²SCAN+rVV10": [166, 45]}, "gap_eV": {"r²SCAN+rVV10": 2.39, "r²SCAN": 2.37, "PBEsol": 2.13, "LDA": 2.2, "HSE06": 4.11}, "lattice_constants_A": {"r²SCAN+rVV10": [5.391, 5.206, 5.225], "r²SCAN": [5.404, 5.22, 5.239], "PBEsol": [5.357, 5.194, 5.236], "LDA": [5.291, 5.15, 5.213], "HSE06": [5.384, 5.208, 5.219]}, "what_explains_them_in_r²SCAN+rVV10": {"angles_deg": [90.0, 90.0, 99.0], "volume_per_cation_site_A3": 36.21, "density_g_per_cm3": 5.932, "by_element": {"Ce": {"coordination": 6.6, "bond_A": 2.257, "bader_charge_e": 2.41, "mean_born_charge_e": 5.51, "shift_against_O_pm_per_MV_per_cm": 0.67}, "Zr": {"coordination": 6.7, "bond_A": 2.145, "bader_charge_e": 2.68, "mean_born_charge_e": 5.36, "shift_against_O_pm_per_MV_per_cm": 0.62}, "O": {"coordination": 3.4, "bond_A": 2.158, "bader_charge_e": -1.32, "mean_born_charge_e": -2.69}}, "effective_polar_frequency_per_cm": 330, "ions'_part_of_the_permittivity_33": {"linear": 16.5, "between fields of ±1 MV/cm": 16.5}}}}, "changes": {"from": "ZrO2, stress-free", "the polar phase's mean static permittivity": {"r²SCAN+rVV10": 2.9, "r²SCAN": 3.0, "PBEsol": 3.1, "LDA": 3.3, "HSE06": 2.9, "methods_agree_on_the_sign": "yes"}, "the polar phase's e33, in C/m²": {"r²SCAN+rVV10": -0.18, "r²SCAN": -0.11, "PBEsol": -0.11, "LDA": -0.12, "HSE06": -0.08, "methods_agree_on_the_sign": "yes"}, "the polar phase's d33 with its plane clamped, in pm/V": {"r²SCAN+rVV10": -0.61, "r²SCAN": -0.4, "PBEsol": -0.38, "LDA": -0.32, "HSE06": -0.28, "methods_agree_on_the_sign": "yes"}, "the tetragonal phase's mean static permittivity": {"r²SCAN+rVV10": -2.5, "r²SCAN": -2.1, "PBEsol": -3.8, "LDA": -2.7, "HSE06": -1.2, "methods_agree_on_the_sign": "yes"}, "the monoclinic phase's mean static permittivity": {"r²SCAN+rVV10": 1.7, "r²SCAN": 1.7, "PBEsol": 1.7, "LDA": 1.5, "HSE06": 1.6, "methods_agree_on_the_sign": "yes"}}, "r²SCAN+rVV10_structure_of_the_polar_phase": {"cell_A": [[10.613, 0.0, 0.0], [0.0, 10.225, 0.0], [0.0, 0.0, 10.282]], "fractional_positions": {"Ce": "0.9900 0.9993 0.9949; 0.7593 0.4991 0.7451; 0.4903 0.4974 0.4940; 0.5085 0.2472 0.2417", "Zr": "0.9861 0.9914 0.5017; 0.0166 0.7558 0.7482; 0.0156 0.7561 0.2499; 0.9845 0.4911 0.0029; 0.9870 0.4906 0.4965; 0.0164 0.2623 0.7489; 0.0154 0.2585 0.2541; 0.7636 0.9922 0.7482; 0.7691 0.9882 0.2525; 0.7357 0.7613 0.0066; 0.7361 0.7621 0.5004; 0.7663 0.4895 0.2504; 0.7357 0.2602 0.9958; 0.7366 0.2515 0.4976; 0.4820 0.9897 0.0003; 0.4838 0.9868 0.5056; 0.5158 0.7624 0.7579; 0.5150 0.7614 0.2495; 0.4855 0.4965 0.9987; 0.5127 0.2540 0.7493; 0.2646 0.9911 0.7505; 0.2636 0.9877 0.2548; 0.2348 0.7549 0.9991; 0.2321 0.7580 0.5022; 0.2659 0.4902 0.7511; 0.2609 0.4944 0.2479; 0.2359 0.2630 0.0017; 0.2347 0.2563 0.5021", "O": "0.8620 0.8564 0.8723; 0.8853 0.8547 0.6244; 0.8671 0.8546 0.3757; 0.8812 0.8520 0.1291; 0.9359 0.5952 0.8273; 0.8248 0.5935 0.5582; 0.9329 0.5886 0.3165; 0.8169 0.5914 0.0717; 0.8721 0.3516 0.8771; 0.8887 0.3541 0.6196; 0.8668 0.3541 0.3739; 0.8857 0.3581 0.1265; 0.9282 0.0937 0.8063; 0.8165 0.0848 0.5655; 0.9355 0.0892 0.3222; 0.8160 0.0975 0.0784; 0.6147 0.8987 0.8783; 0.6337 0.8923 0.6278; 0.6156 0.8884 0.3791; 0.6339 0.8957 0.1290; 0.6770 0.6664 0.8376; 0.5849 0.6555 0.5959; 0.6750 0.6515 0.3315; 0.5675 0.6613 0.0757; 0.6077 0.3870 0.8757; 0.6349 0.3767 0.6227; 0.6262 0.3874 0.3705; 0.6372 0.3957 0.1187; 0.6841 0.1596 0.8161; 0.5660 0.1520 0.5712; 0.6844 0.1481 0.3262; 0.5727 0.1553 0.0562; 0.3651 0.8578 0.8775; 0.3849 0.8546 0.6286; 0.3637 0.8491 0.3774; 0.3851 0.8587 0.1262; 0.4334 0.5922 0.8229; 0.3169 0.5962 0.5774; 0.4266 0.5940 0.3077; 0.3163 0.5931 0.0681; 0.3635 0.3567 0.8731; 0.3797 0.3496 0.6266; 0.3559 0.3599 0.3728; 0.3797 0.3660 0.1178; 0.4284 0.0903 0.8237; 0.3162 0.0888 0.5757; 0.4291 0.0769 0.3311; 0.3247 0.1009 0.0847; 0.1204 0.8849 0.8687; 0.1345 0.8929 0.6236; 0.1143 0.8912 0.3753; 0.1411 0.8866 0.1278; 0.1831 0.6550 0.8219; 0.0680 0.6564 0.5735; 0.1786 0.6555 0.3270; 0.0677 0.6581 0.0732; 0.1169 0.3930 0.8753; 0.1352 0.3928 0.6250; 0.1141 0.3907 0.3748; 0.1335 0.3974 0.1247; 0.1754 0.1503 0.8335; 0.0689 0.1574 0.5737; 0.1833 0.1555 0.3264; 0.0745 0.1677 0.0814"}}, "run_times": ["one phase's search with PET-MAD, and its r²SCAN+rVV10 relaxations in our DFT code, 3 runs (96 atoms): 232 to 311 s each on 4 vCPUs (AMD EPYC).", "one phase's search with PET-MAD, and its r²SCAN+rVV10 relaxations in our DFT code, 3 runs (96 atoms): 150 to 179 s each on 8 vCPUs (AMD EPYC).", "r²SCAN+rVV10 relaxations and responses to fields and strains, for 3 phases, in our DFT code (96 atoms): 4,269 s on 8 vCPUs (AMD EPYC).", "the phases relaxed again in r²SCAN, in our DFT code, with steps from PET-MAD (96 atoms): 246 s on 4 vCPUs (AMD EPYC).", "r²SCAN relaxations and responses to fields and strains, for 3 phases, in our DFT code (96 atoms): 2,307 s on 8 vCPUs (AMD EPYC).", "the phases relaxed again in PBEsol, in our DFT code, with steps from PET-MAD (96 atoms): 193 s on 4 vCPUs (AMD EPYC).", "PBEsol relaxations and responses to fields and strains, for 3 phases, in our DFT code (96 atoms): 1,585 s on 8 vCPUs (AMD EPYC).", "the phases relaxed again in LDA, in our DFT code, with steps from PET-MAD (96 atoms): 229 s on 4 vCPUs (AMD EPYC).", "LDA relaxations and responses to fields and strains, for 3 phases, in our DFT code (96 atoms): 1,512 s on 8 vCPUs (AMD EPYC).", "HSE06 relaxations and responses to fields and strains, for 3 phases, in our DFT code (96 atoms): 407 s on one H200."]}